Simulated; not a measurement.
{"formula": "GaS", "space_group": "R-3m", "property": "point defect", "of": {"defect": "As on S's site"}, "method": {"name": "HSE06 supercell at one k-point, with the atoms held where r²SCAN+rVV10 left them after a search in PBEsol, and corrected for its size", "program": "VASP 6.6.1, with our DFT code for the band gap and the permittivities, and pydefect 0.10.1 for the correction", "known_error": "Only two deep acceptors' levels were checked, which were 0.06 and 0.13 eV deeper than measured."}, "notes": ["Charges from +1 to −1 were calculated, in a supercell of 48 atoms whose images lie 10.8 Å apart. There, at one mean-value k-point, away from Γ, VASP relaxed six defect structures with PBEsol, and then, with r²SCAN+rVV10, the best at each charge that the defect held. A relaxation stops, often at its first step in the second functional, once it is predicted to gain under 4 meV more in the first or 8 meV in the second, and that gain is counted. One that runs out of steps may have up to 50 meV left. The size correction (after Kumagai and Oba) uses a static permittivity of 5.4 to 9.5 by axis.", "Only the nearest neighbours are listed, so longer bonds may be left out.", "The remaining notes are on the crystal's structure and ground state.", "A real form can lie above another if it is made at high pressure or temperature. DFT can also misrank two forms, as r²SCAN puts rutile above anatase, and hcp Co above bcc.", "The gap in r²SCAN+rVV10 is typically 20 to 30% too narrow, by our tests."], "caution": "Some of these results are doubtful; see the notes after them.", "structure": {"cell": {"a": 3.588, "c": 23.256}, "sites": [["Ga", "6c", 0, 0, 0.0523], ["S", "6c", 0, 0, 0.2351]], "relaxed_in": "r²SCAN+rVV10", "starting_structure": "a calculated one from the Materials Project"}, "values": {"host_band_gap_eV": 2.42, "stable_charges": [0, -1], "transition_levels": [{"charges": "0/-1", "above_valence_band_eV": null, "below_conduction_band_eV": null}]}, "ground_state": {"method": "r²SCAN+rVV10", "program": "our DFT code", "energy_above_hull_meV_per_atom": 6, "magnetic_order": "none"}, "notes_on_the_results": {"notes": ["VASP then ran HSE06 on three of the defect's structures and on the perfect cell, with the atoms held. Those are the states that were stable in r²SCAN or might become so, and the hybrid hasn't tested any other charge. The valence-band top is the perfect cell's highest level, moved by r²SCAN's step from its k-point to the true top, and the gap of 2.4 eV is HSE06's by our DFT code.", "A carrier is widely spread in the hybrid. In so small a cell its exchange with itself and the size correction then make its level too deep, so that isn't settled. In our tests such acceptors came out 0.15 to 0.35 eV deeper than measured.", "A charge of +1 isn't counted, since its last carriers are probably the band's own, which only so small a cell holds near the defect.", "As the Fermi level rises through the gap, the defect's charge seems to go from +1 to 0, then −1. (+1/0) isn't settled, and came out 0.10 eV above the valence-band top and 2.32 eV below the conduction-band bottom. (0/−1) isn't settled, and came out 0.59 eV above the valence-band top and 1.83 eV below the conduction-band bottom.", "Counting from the valence-band top, the study from r²SCAN+rVV10's energies, in the same gap, has (0/−1) at 0.38 eV.", "At a charge of −1, it has 3 Ga at 2.39 Å, where S had 3 Ga at 2.33 Å, and lies 0.3 Å off the site. At a charge of 0, with one unpaired electron, it has 3 Ga at 2.38 Å, where S had 3 Ga at 2.33 Å, and lies 0.3 Å off the site. At a charge of +1, it has 3 Ga at 2.38 Å, where S had 3 Ga at 2.33 Å.", "At a charge of +1 and 0 a carrier has a wide orbital, which in so small a cell gains up to 0.13 eV too much by exchange with itself, so it may be bound that much less.", "HSE06 often makes so wide a gap too narrow, by a few tenths of an eV or, in the widest, by over 2 eV, so levels may lie further from one edge or both than is given, and one just inside the true gap may be missed.", "The remaining notes are on the crystal's structure and ground state.", "The crystal lies 6 meV per atom above another structure of this formula, a measured one (COD 9008966) in space group P6_3/mmc."]}, "run_times": {"this_property": ["Our DFT code, r²SCAN single point, 2 runs (4 atoms): 3 s (100 k-points) and 9 s (512 k-points) on 4 vCPUs (Intel Xeon).", "Our DFT code, r²SCAN single point with band energies, 3 runs (4 atoms): from 3 s (100 k-points, bands at 25 k-points) to 5 s (100 k-points, bands at 94 k-points) on 4 vCPUs, summing to 11 s.", "Our DFT code, HSE06 single point with band energies (4 atoms, 100 k-points, bands at 2 k-points): 8 s on 16 vCPUs (AMD EPYC).", "Our DFT code, r²SCAN DFPT Γ-point phonons, permittivity and Born charges with their ground state (4 atoms, 242 k-points, 512-point k-mesh for the density and further k-points of its own for the field's response): 44 s on 4 vCPUs (Intel Xeon 6975P-C).", "pydefect, finite-size charge corrections, 8 runs: 3 to 4 s each on 4 vCPUs, summing to 25 s.", "Its runs, timed or not, include those on the perfect crystal, and the semilocal search for the defect's structures."]}}